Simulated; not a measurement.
{"formula": "Ag3Au2In2", "space_group": "C2/m", "property": "Mössbauer parameters", "of": {"nucleus": "197Au"}, "method": {"name": "r²SCAN", "program": "dft", "known_error": "Those of linear gold(I) were 11 to 38% too small, and those of square-planar gold(III) up to 1.9 mm/s off, most of all where the measured one is near zero."}, "notes": ["Spin–orbit coupling is left out, which can move the gradients at and beside Au and In. In our tests it moved some heavy elements' by next to nothing, and Bi's in Bi₂Se₃ by over half."], "structure": {"cell": {"a": 9.595, "b": 4.024, "c": 6.859, "beta": 96.82}, "sites": [["Ag", "2a", 0, 0, 0], ["Ag", "4i", 0.2907, 0, 0.8703], ["Au", "4i", 0.4164, 0, 0.2854], ["In", "4i", 0.1337, 0, 0.4057]], "relaxed_in": "r²SCAN", "starting_structure": "a calculated one from the Alexandria database"}, "values": {"sites": {"Au": {"isomer_shift_mm_per_s": null, "quadrupole_splitting_mm_per_s": 0.47, "Vzz_1e21_V_per_m2": 4.34, "asymmetry": 0.27, "Vzz_axis": "along b"}}}, "ground_state": {"method": "r²SCAN", "program": "dft", "energy_above_hull_meV_per_atom": 72, "magnetic_order": "none"}, "notes_on_the_results": {"notes": ["The parameters are for atoms at rest. Velocities are for the γ ray of 77.3 keV. The splitting has the sign of eQVzz, for the ground level's tabulated quadrupole moment Q of +547 mb (Stone, IAEA, INDC(NDS)-0833, 2021).", "At Au the isomer shift comes out as +1.68 mm/s.", "By Löwdin's projections in the DFT code, Au's d orbitals hold 9.71 electrons, and dxy + dx²−y² − (dxz + dyz)/2 − dz² is 0.00, with z along the axis of Vzz. These counts move charge from anions to cations, so they compare only between sites with like neighbours, and to about 0.03 electron. A positive imbalance makes Vzz more positive, but uneven p orbitals, which aren't counted, often outweigh it.", "The isomer shift is against a source in Pt, from the density at the nucleus by a straight line that is fitted to the measured shifts of 12 sites. It misses those by nearly a fifth of their range, so the shift isn't given as a value."]}, "run_times": {"this_property": ["r²SCAN single point with electric field gradients (7 atoms, 2,904 k-points): 2.2 min on 16 vCPUs (Intel Xeon).", "r²SCAN single point with electric field gradients on a coarser k-mesh as a check (7 atoms, 1,600 k-points): 85 s on 4 vCPUs (Intel Xeon).", "r²SCAN single point (7 atoms, 768 k-points): 16 s on 16 vCPUs (AMD EPYC).", "Together these used 45 vCPU-minutes."]}}